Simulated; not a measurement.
{"formula": "EuGa2", "space_group": "Imma", "property": "magnetic moments under pressure", "method": {"name": "r²SCAN, from cells of slightly less and more volume with the shape and atoms relaxed, at 0 K", "program": "dft", "known_error": "In our tests of r²SCAN on three strongly magnetic metals, the net moment's fall with pressure was within 12% of the measured one in two of them, but three times too small in YFe₂, and in 29 crystals whose d ln m/d ln V was 1 or more, another meta-GGA found no magnetic order in half, and typically differed by a factor of two in the rest."}, "notes": ["The remaining notes are on the crystal's structure and ground state.", "A real form can lie above another if it is made at high pressure or temperature. DFT can also misrank two forms, as r²SCAN puts rutile above anatase, and hcp Co above bcc.", "r²SCAN puts Eu's filled 4f levels too high, which narrows the gap of a compound of divalent Eu or closes it, and its volume can be 5% too small.", "r²SCAN can choose the wrong magnetic order in a metal."], "caution": "The crystal's structure or ground state is in some doubt; see the notes after the results.", "values": {"log_moment_slope_with_log_volume": -0.04, "hydrostatic_bulk_modulus_GPa": 55.2}, "structure": {"cell": {"a": 4.558, "b": 7.525, "c": 7.654}, "sites": [["Eu", "4e", 0, 0.25, 0.0442], ["Ga", "8h", 0, 0.0609, 0.6616]], "relaxed_in": "r²SCAN", "starting_structure": "a measured one from the Crystallography Open Database"}, "ground_state": {"method": "r²SCAN", "program": "dft", "energy_above_hull_meV_per_atom": 7, "magnetic_order": "ferromagnetic"}, "notes_on_the_results": {"notes": ["With 2% less and more volume (steps of 0.02 in ln V), and the shape and atoms relaxed, in the same magnetic order, the pressure changes by +1.16 and −1.05 GPa, which is a bulk modulus of 55.2 GPa. Each 1% of volume changes a by 0.33%, b by 0.37% and c by 0.30%.", "The integral of the spin density's size, which is 2.42 μB per atom, changes by +0.07% when squeezed and by −0.08% when stretched, so d ln m/d ln V is −0.04. The net moment changes by +0.003 and −0.004 μB per formula unit.", "The remaining notes are on the crystal's structure and ground state.", "The crystal lies 7 meV per atom above another structure of this formula, one from the Materials Project in space group P6/mmm."]}, "run_times": {"this_property": ["r²SCAN relaxation in a fixed cell, 6 runs (6 atoms, 768 k-points, spin-polarised): from 19 s (2 steps) to 25 s (3 steps) on 16 vCPUs (AMD EPYC), summing to 2.2 min."]}}